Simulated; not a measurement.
{"formula": "In15SnO24", "space_group": "C2", "property": "orbital make-up of the electronic states", "method": {"name": "r²SCAN, with Löwdin's projections of the states", "program": "our DFT code", "known_error": "In our tests on 61 crystals, our DFT code and VASP agreed within 0.05 eV on a centre and 1 point on a share nine times in ten, but another choice of orbitals often changes a share by 10 to 60% of itself, and typically moves a centre by 0.1 eV, or by 0.3 for an early metal's d and 0.7 for a metal's p."}, "notes": ["Our DFT code projects the states on free atoms' orbitals, made orthogonal by Löwdin's method, and our own script averages over energy, so counts and shares are approximate.", "A shell's centre is the mean energy of the middle 80% of its filled states, over all its element's atoms, and its marks are the means around their 10% and 90% points. Its count includes its share of the bonds, so a formally empty shell has one too.", "What a shell has below the lowest energy that is counted, as in the 2s bands of N, O and F, is left out, so its count can be short.", "Energies are from the Fermi level, and states are counted down to −12 eV, or −17 for In 5s and Sn 5s. A shell may have gaps between its marks, so its centre is a mean and needn't be a level. Weight in a distant band can pull a mark far out, and the centre too.", "Densities of states are of both spins, and are converged to about 5%, except beside narrow peaks and in dips. Those at the Fermi level are averaged over about 0.1 eV, so beside a steep edge they take in its tail.", "The rest of the states lies in shells that aren't named, such as most elements' outer s, or in no orbital, as between the atoms.", "These states are calculated without spin–orbit coupling, which would split In 5p and Sn 5p."], "values": {"filled_shells": {"In 5s": {"electrons_per_atom": 0.6, "centre_eV": -7.55, "lower_mark_eV": -8.4, "upper_mark_eV": -4.9}, "In 5p": {"electrons_per_atom": 0.7, "centre_eV": -5.82, "lower_mark_eV": -7.3, "upper_mark_eV": -4.3}, "Sn 5s": {"electrons_per_atom": 0.7, "centre_eV": -9.25, "lower_mark_eV": -9.5, "upper_mark_eV": -5.8}, "Sn 5p": {"electrons_per_atom": 0.9, "centre_eV": -6.61, "lower_mark_eV": -7.8, "upper_mark_eV": -5.0}, "O 2p": {"electrons_per_atom": 4.9, "centre_eV": -5.14, "lower_mark_eV": -7.7, "upper_mark_eV": -3.5}}, "states_at_the_fermi_level_per_eV_per_atom": 0.032, "mean_states_per_eV_per_atom_in_ranges_from_the_fermi_level": {"−1.5 to 0 eV": 0.016, "−0.3 to 0 eV": 0.029, "0 to 0.3 eV": 0.042, "0 to 1.5 eV": 0.058}, "shares_at_the_fermi_level_percent": {"In 5s": 33, "O 2p": 25, "In 5p": 16, "Sn 5s": 4, "Sn 5p": 1, "the rest": 22}, "states_at_the_fermi_level_per_eV_per_atom_of_its_element": {"In 5s": 0.028, "In 5p": 0.013, "Sn 5s": 0.048, "Sn 5p": 0.007, "O 2p": 0.013}}, "structure": {"cell": {"a": 14.371, "b": 10.167, "c": 10.181, "beta": 134.89}, "sites": [["In", "2a", 0, -0.0001, 0], ["In", "2a", 0, 0.5, 0], ["In", "2b", 0, 0.4339, 0.5], ["In", "4c", 0, 0.7164, 0.2493], ["In", "4c", 0.0017, 0.2166, 0.7517], ["In", "4c", 0.2165, 0.4681, 0.9667], ["In", "4c", 0.2173, 0.9664, 0.466], ["In", "4c", 0.2491, 0.2161, 0.2163], ["In", "4c", 0.2498, 0.7168, 0.2825], ["Sn", "2b", 0, 0.9321, 0.5], ["O", "4c", 0.0916, 0.0797, 0.486], ["O", "4c", 0.0957, 0.5868, 0.7055], ["O", "4c", 0.0957, 0.8491, 0.207], ["O", "4c", 0.098, 0.3488, 0.9885], ["O", "4c", 0.1271, 0.8645, 0.7758], ["O", "4c", 0.1319, 0.0764, 0.9785], ["O", "4c", 0.1317, 0.3537, 0.4774], ["O", "4c", 0.134, 0.5766, 0.2881], ["O", "4c", 0.1346, 0.8147, 0.5212], ["O", "4c", 0.1392, 0.6223, 0.0209], ["O", "4c", 0.1408, 0.1221, 0.2614], ["O", "4c", 0.1411, 0.3136, 0.7597]], "relaxed_in": "r²SCAN", "starting_structure": "a calculated one from the Alexandria database"}, "ground_state": {"method": "r²SCAN", "program": "our DFT code", "energy_above_hull_meV_per_atom": 5, "magnetic_order": "none"}, "notes_on_the_results": {"notes": ["Within 1.5 eV of the Fermi level the density of states, per eV and atom and averaged over about 0.1 eV, is highest (0.09) at the upper end of that range. Within 1.5 eV of the Fermi level it is lowest (0.004) at the lower end of that range.", "The remaining notes are on the crystal's structure and ground state.", "The ground state's Fermi level lies about 1.7 eV above a gap of about 1.5 eV, with 1 electron between them for every 40 atoms."]}, "run_times": {"this_property": ["Our DFT code, r²SCAN single point with density of states (40 atoms, 5×5×5 k-mesh, 9×9×9 k-mesh for the density of states): 6.1 min on 16 vCPUs (AMD EPYC)."]}}